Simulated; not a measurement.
{"formula": "Nb2GeSiSb2", "space_group": "P-4m2", "property": "Mössbauer parameters", "of": {"nucleus": "121Sb"}, "method": {"name": "r²SCAN", "program": "dft", "known_error": "In our tests its isomer shifts missed 16 measured ones by 0.5 mm/s on average, and its quadrupole couplings missed 83 measured ones of various elements, three of them Sb's, by 10% in the median."}, "notes": ["The parameters are for atoms at rest. Velocities are for the γ ray of 37.13 keV. The coupling is eQVzz, for the ground level's tabulated quadrupole moment Q of −543 mb (Stone, IAEA, INDC(NDS)-0833, 2021).", "The isomer shift is against InSb, from the density at the nucleus by a straight line that is fitted to the measured shifts of 16 sites. In our tests that line put InSb itself at +0.47 mm/s, and not at zero. How well it ranks similar crystals hasn't been tested.", "Spin–orbit coupling is left out, which can move the gradients at and beside Sb. In our tests it moved some heavy elements' by next to nothing, and Bi's in Bi₂Se₃ by over half."], "values": {"sites": {"Sb": {"isomer_shift_mm_per_s": 0.72, "quadrupole_coupling_mm_per_s": -2.89, "Vzz_1e21_V_per_m2": 6.6, "asymmetry": 0.05, "Vzz_axis": "along c (towards a neighbouring Nb)"}}}, "structure": {"cell": {"a": 3.692, "c": 8.228}, "sites": [["Nb", "2g", 0, 0.5, 0.2422], ["Ge", "1a", 0, 0, 0], ["Si", "1b", 0.5, 0.5, 0], ["Sb", "2g", 0, 0.5, 0.6149]], "relaxed_in": "r²SCAN", "starting_structure": "a calculated one from the Open Quantum Materials Database"}, "ground_state": {"method": "r²SCAN", "program": "dft", "energy_above_hull_meV_per_atom": 6, "magnetic_order": "none"}, "notes_on_the_results": {"notes": ["By Löwdin's projections, Sb's valence shell holds 1.53 s and 3.32 p electrons, of which the p orbital along the axis of Vzz holds 1.09 electrons, and the two across it 1.12 each on average. These counts move charge from anions to cations, so they compare only between sites with like neighbours, and to about 0.03 electron. In our tests an imbalance of under 0.2 electron followed the gradient poorly. In a few test crystals an s electron was worth about −19 mm/s of shift, and a p electron +1."]}, "run_times": {"this_property": ["r²SCAN single point with electric field gradients (6 atoms, 3,388 k-points): 14 s on 16 vCPUs (AMD EPYC).", "r²SCAN single point with electric field gradients (6 atoms, 1,620 k-points): 25 s on 4 vCPUs (AMD EPYC).", "r²SCAN single point (6 atoms, 768 k-points): 21 s on 4 vCPUs (AMD EPYC).", "Together these used 6.8 vCPU-minutes."]}}